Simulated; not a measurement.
{"formula": "Yb2V2O7", "space_group": "Fd-3m", "property": "a calculation that gave no result", "of": {"calculation": "a calculation of field gradients", "settings": {"element": "V", "spin_orbit": false}}, "method": {"name": "a calculation of field gradients, for the crystal as relaxed in r²SCAN+U (U = 1 eV on V)", "program": "dft"}, "notes": ["The remaining notes are on the crystal's structure and ground state.", "One compound that might be among its lowest competing phases, Yb₂V₃O₉ (structure by analogy, space group P1, with 28 atoms in its primitive cell), went uncalculated, so the energy above the hull may be too low.", "A real form can lie above another if it is made at high pressure or temperature. DFT can also misrank two forms, as r²SCAN puts rutile above anatase, and hcp Co above bcc.", "r²SCAN binds trivalent Yb too weakly, by about 0.6 eV for each Yb atom beyond its usual error, and divalent YbCl₂ by 0.4, in our tests against measurement. It also puts Yb's filled 4f levels too high, which narrows the gap of a compound of divalent Yb or closes it.", "r²SCAN+U can choose the wrong magnetic order, or give one to a crystal that really has none."], "caution": "The crystal's structure or ground state is in some doubt; see the notes after the results.", "structure": {"origin_choice": 2, "cell": {"a": 9.922}, "sites": [["Yb", "16c", 0, 0, 0], ["V", "16d", 0.5, 0.5, 0.5], ["O", "8a", 0.125, 0.125, 0.125], ["O", "48f", 0.419, 0.125, 0.125]], "relaxed_in": "r²SCAN+U (U = 1 eV on V)", "starting_structure": "a calculated one from the Materials Project"}, "ground_state": {"method": "r²SCAN+U", "program": "dft", "energy_above_hull_meV_per_atom": 23, "magnetic_order": "ferrimagnetic", "kind_of_order_is_decided_in_this_method": false}, "notes_on_the_results": {"notes": ["The electrons settled in another state when they were calculated again.", "The remaining notes are on the crystal's structure and ground state.", "Another structure of this formula, one built by analogy with a form of Ca₂V₂O₇, in space group P-1, lies 12 meV per atom below the crystal.", "The magnetic order is undecided, since the lowest states are too close to rank with confidence.", "The crystal comes out as a metal with its U, which suits insulators: a U favours moments, and an order of charges or orbitals that would open a gap can be missed.", "Spin–orbit coupling takes the ground state's density of states at the Fermi level from 0.55 to 0.90 per eV per atom. So large a change may come from a sharp peak, and is then unreliable."]}, "run_times": {"this_calculation": ["r²SCAN+U single point with electric field gradients, 3 runs (22 atoms, spin-polarised): from 54 s to 4.0 min (both of those: 7×7×7 k-mesh) on 16 vCPUs (AMD EPYC), summing to 5.9 min."]}}